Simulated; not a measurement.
{"formula": "Mg6Si2N", "space_group": "Fm-3m", "property": "electron–phonon coupling and superconductivity", "method": {"name": "Harmonic phonons and their coupling to the electrons by linear response in r²SCAN, without spin–orbit coupling, and then the isotropic Eliashberg equations, with an assumed μ* of 0.13, the conventional value (arXiv:cond-mat/9604124), which we take at the phonons' root mean square energy", "program": "dft", "known_error": "In our tests on 39 superconductors it gave 0.3 to 5.5 times the measured transition temperature, and typically 1.3 times, on 20 its λ was typically 1.5 times the value inferred from experiment, and a few metals that hardly superconduct, or don't, got transitions of up to 12 K."}, "notes": ["The mesh of phonons stands for a supercell 12 Å wide. The electrons' smearing of 0.4 eV, with which the phonons were calculated, can hide a weak charge-density wave. For the sums over the Fermi surface, the phonons and their coupling were interpolated onto a much denser mesh.", "Our own script gets the gap at 0 K, which is Δ and not 2Δ, from the isotropic transition by Mitrović's fit, the coherence length from that gap, and the penetration depth from λ and the plasma energy, as means over directions for a crystal without defects."], "caution": "Some of these results are doubtful; see the notes after them.", "values": {"electron_phonon_coupling_lambda": 0.45, "lambda_by_the_element_that_moves": {"Mg": 0.27, "Si": 0.17, "N": 0.02}, "three_lowest_branches_share_of_lambda_percent": 14, "most_strongly_coupled_share_of_the_zone_that_gives_half_of_lambda_percent": 44, "superconducting_temperature_K": 0.95, "superconducting_temperature_at_other_mu_star_K": {"0.10": 1.9, "0.16": 0.41}, "superconducting_temperature_anisotropic_K": 1.0, "superconducting_temperature_by_mcmillans_formula_K": 1.1, "superconducting_temperature_by_allen_and_dynes_formula_K": 1.1, "superconducting_gap_meV": 0.14, "gap_spread_percent": 44, "london_penetration_depth_nm": 70, "coherence_length_nm": 450, "sommerfeld_coefficient_with_phonon_enhancement_mJ_per_K2_per_mol_of_formula_units": 11, "states_of_both_spins_at_fermi_level_per_eV_per_atom": 0.36, "plasma_energy_eV": 3.4, "root_mean_square_fermi_speed_1e6_m_per_s": 0.45, "coupling_weighted_logarithmic_mean_phonon_energy_meV": 22, "coupling_weighted_root_mean_square_phonon_energy_meV": 27, "lambda_times_mean_square_phonon_energy_meV2": 330, "phonon_energy_below_which_half_of_lambda_lies_meV": 24, "highest_phonon_energy_meV": 68}, "structure": {"cell": {"a": 8.46}, "sites": [["Mg", "24e", 0.2465, 0, 0], ["Si", "8c", 0.25, 0.25, 0.25], ["N", "4a", 0, 0, 0]], "relaxed_in": "r²SCAN", "starting_structure": "a guess, made by putting other elements into a known structure and scaling its cell"}, "ground_state": {"method": "r²SCAN", "program": "dft", "energy_above_hull_meV_per_atom": 128, "magnetic_order": "none"}, "notes_on_the_results": {"notes": ["The density of states is averaged over much less than 0.1 eV, and a mean over that range differs from it.", "The anisotropic transition temperature is from equations that let the gap vary over the Fermi surface, and follow the density of states away from the Fermi level. At a quarter of that temperature, the middle 90% of the states at the Fermi level have gaps of 0.12 to 0.18 meV, a spread of 44% of their mean.", "With an eighth of the points on the mesh for the Fermi surface, λ comes out within 1%, and the transition within 0.1 K. The full mesh's density of states is within 3% of the converged one. The phonons' own mesh wasn't refined."]}, "run_times": {"this_property": ["r²SCAN single point (9 atoms, 4×4×4 k-mesh): 5 s on 4 vCPUs (AMD EPYC).", "r²SCAN relaxation (9 atoms, 7×7×7 k-mesh, 2 steps): 7 s on 4 vCPUs (AMD EPYC).", "r²SCAN relaxation (9 atoms, 9×9×9 k-mesh, 2 steps): 6 s on 16 vCPUs (AMD EPYC).", "r²SCAN DFPT electron–phonon coupling with its ground state, Boltzmann resistivity and Eliashberg equations (9 atoms, 6×6×6 k-mesh, 2×2×2 q-mesh, 16×16×16 fine k- and q-mesh): 7.0 min on 16 vCPUs (AMD EPYC).", "Together these used 1.9 vCPU-hours."]}}